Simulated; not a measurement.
{"formula": "Ba2MoO5", "space_group": "Pna2_1", "property": "large polarons", "method": {"name": "r²SCAN, by Fröhlich's model and Feynman's solution of it, from the band masses, the Born charges and the vibrations at Γ", "program": "dft", "known_error": "In our tests on six simple semiconductors and halides, the electrons' coupling lay within 20% of the value that follows from measurements in five (listed by Devreese, arXiv:cond-mat/0004497) and was half of it in CuCl (whose measured phonon we took from memory), and holes, edges of d or f bands and compounds of Pb, Bi or Po weren't tested."}, "notes": ["Masses are in electron masses, at the polar phonons' energy from each band edge, and α is the Fröhlich coupling. The model leaves out short-range forces, which can trap a carrier whatever its α.", "Here k is in the reciprocal vectors of the cell that is given.", "The remaining notes are on the crystal's structure and ground state.", "In a wide-gap oxide of Ti, V, Nb, Ta, Mo or W, the gap in r²SCAN is typically 0 to 15% below the measured edge of absorption, by our tests."], "values": {"electron_frohlich_coupling": null, "electron_polaron_binding_meV": null, "electron_polaron_mass_m_e": null, "hole_frohlich_coupling": null, "hole_polaron_binding_meV": null, "hole_polaron_mass_m_e": null, "mean_longitudinal_polar_phonon_meV": 53}, "structure": {"cell": {"a": 7.474, "b": 11.373, "c": 5.825}, "sites": [["Ba", "4a", 0.0228, 0.2123, 0.0045], ["Ba", "4a", 0.1898, 0.4158, 0.5], ["Mo", "4a", 0.1894, 0.0692, 0.5054], ["O", "4a", 0.0138, 0.0029, 0.7158], ["O", "4a", 0.0354, 0.1958, 0.4754], ["O", "4a", 0.1638, 0.6192, 0.2282], ["O", "4a", 0.182, 0.6138, 0.7467], ["O", "4a", 0.2249, 0.4101, 0.9716]], "relaxed_in": "r²SCAN", "starting_structure": "a guess, made by putting other elements into another crystal's structure, and relaxing or resizing it with learned potentials"}, "ground_state": {"method": "r²SCAN", "program": "dft", "energy_above_hull_meV_per_atom": 0, "magnetic_order": "none"}, "notes_on_the_results": {"notes": ["ε∞ is 4.29 and ε₀ is 21.8, and 1/ε∞ − 1/ε₀, as a mean over directions, is 0.186. The longitudinal polar modes that screen most lie between 23 and 94 meV. One mean stands for them only roughly.", "Electrons, at a point near k = (0.5, 0.5, 0.06): the conductivity mass is 3.1, and α uses ⟨√m⟩² = 4.8, over 2 bands. Summed over the polar modes, α is 6.79, and with a mean phonon of 53 meV the length √(ħ/2mω) is 3.9 Å. The polaron is bound by 413 meV, and its mass is 290. With the band's anisotropy, the coupling is taken to add to the polaron's mass as α = 9.65 would in a round band. The bands' mixing, which is left out, would make the polaron heavier. By direction and band, the masses run from about 1.1 to 23 or more, so one mass stands for them only roughly. The polaron's binding and mass are unsure, since so strongly coupled a carrier may well trap itself and hop, which a large polaron's model doesn't describe. None of these numbers for the electrons counts as a value, since in r²SCAN another valley at the zone-boundary point k = (0, 0.5, 0.5), or a flat stretch of the band, lies within 0.05 eV of their edge, and the model leaves that out.", "Holes, at a point near k = (0, 0, 0.42): their bands are flat in some direction, so they have no mass, and the model doesn't apply."]}, "run_times": {"this_property": ["r²SCAN DFPT Γ-point phonons, permittivity and Born charges with their ground state (32 atoms, 16 k-points, further k-points of its own for the field's response): 2.2 min on 16 vCPUs (AMD EPYC).", "r²SCAN single point with band energies, 3 runs (32 atoms, 16 k-points): from 20 s (bands at 18 k-points) to 87 s (bands at 106 k-points) on 16 vCPUs (AMD EPYC), summing to 3.2 min.", "r²SCAN single point with band energies, 4 runs (32 atoms, 16 k-points): from 28 s (bands at 1 k-point) to 46 s (bands at 10 k-points) on 4 vCPUs (AMD EPYC), summing to 2.3 min.", "Together these used 96 vCPU-minutes."]}}